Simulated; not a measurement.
{"formula": "La2BiO5", "space_group": "C2", "property": "relaxed structure and formation energy", "method": {"name": "r²SCAN", "program": "dft", "known_error": "On oxides and halides in our tests, it missed measured formation enthalpies by 0.07 eV per atom and volumes by 1% on average. Its competing phases and elements may have used any of our builds. Put on one zero, their energies agreed within 0.13 meV per atom in nine of ten, but about one magnetic run in fifty ended in another state."}, "notes": ["The values with spin–orbit coupling rest on a further run, with no atom moved. All the others leave it out. In our tests on four compounds of Pb, formation energies lay 0.12 eV per atom below measured enthalpies on average without the coupling, and 0.03 below with it.", "The hull is built from a list of measured and predicted phases of these elements, in the same method. Most of those were relaxed by a learned potential and then loosely by DFT, which in a few left the potential's cell as it was.", "Without spin–orbit coupling, which lowers free atoms of Tl, Pb, Bi and Po, the cohesive energy is too high.", "A label such as La1 counts that element's sites, in the structure's order.", "The formation energy is relative to double hcp La, rhombohedral Bi and O₂ molecules.", "The gap in r²SCAN is typically 20 to 30% too narrow, by our tests."], "structure": {"cell": {"a": 5.684, "b": 17.007, "c": 5.613, "beta": 93.78}, "sites": [["La", "2a", 0, 0, 0], ["La", "2a", 0, 0.3247, 0], ["La", "2a", 0, 0.6618, 0], ["La", "2b", 0, 0.1633, 0.5], ["Bi", "2b", 0, 0.5115, 0.5], ["Bi", "2b", 0, 0.8074, 0.5], ["O", "4c", 0.1604, 0.4259, 0.7336], ["O", "4c", 0.2351, 0.7451, 0.2615], ["O", "4c", 0.2383, 0.585, 0.7373], ["O", "4c", 0.248, 0.5518, 0.2616], ["O", "4c", 0.2495, 0.2531, 0.2448]], "relaxed_in": "r²SCAN", "before_relaxation": {"source": "a calculated one from the Materials Project", "space_group": "P1", "cell": {"a": 5.722, "b": 5.774, "c": 8.806, "alpha": 71.72, "beta": 86.36, "gamma": 86.52}, "sites": [["La", "1a", 0, 0, 0], ["La", "1a", 0.0068, 0.6691, 0.6498], ["La", "1a", 0.0469, 0.3156, 0.3261], ["La", "1a", 0.5336, 0.1459, 0.649], ["Bi", "1a", 0.5124, 0.7842, 0.3518], ["Bi", "1a", 0.5233, 0.5104, 0.9786], ["O", "1a", 0.2747, 0.2367, 0.0248], ["O", "1a", 0.2785, 0.9939, 0.4735], ["O", "1a", 0.2897, 0.4863, 0.5072], ["O", "1a", 0.2943, 0.7836, 0.8155], ["O", "1a", 0.3081, 0.6497, 0.1548], ["O", "1a", 0.7378, 0.3411, 0.8146], ["O", "1a", 0.7617, 0.2677, 0.1426], ["O", "1a", 0.7677, 0.7987, 0.8823], ["O", "1a", 0.7853, 0.9882, 0.4979], ["O", "1a", 0.7885, 0.5081, 0.4619]]}}, "values": {"formation_energy_eV_per_atom": -2.698, "energy_above_hull_meV_per_atom": 109, "cohesive_energy_eV_per_atom": 5.74, "band_gap_eV": 1.3, "gap_is_direct": false, "least_direct_gap_eV": 1.6, "density_g_per_cm3": 6.95, "volume_Å3_per_atom": 16.92, "magnetic_order": "none", "formation_energy_with_spin_orbit_eV_per_atom": -2.644, "band_gap_with_spin_orbit_eV": 1.32, "least_direct_gap_with_spin_orbit_eV": 1.62, "dimensions_of_bonding": 3, "is_polar": true, "nearest_neighbours_Å": {"Bi–O": 2.12, "La–O": 2.26}, "neighbours": {"La1": "6 O (2 at 2.29, 2 at 2.49 and 2 at 2.68 Å)", "La2": "6 O (2 at 2.26, 2 at 2.49 and 2 at 2.56 Å)", "La3 and La4": "8 O at 2.39 to 2.71 Å [distorted LaO₈ cube]", "Bi1": "6 O (4 at 2.12 and 2 at 2.22 Å)", "Bi2": "4 O (2 at 2.16 and 2 at 2.22 Å) [BiO₄, all to one side, with angles of 78, 123 and 129°]", "O1": "1 Bi at 2.12 Å and 2 La at 2.49 and 2.68 Å", "O2 and O3": "1 Bi at 2.22 Å and 3 La at 2.39 to 2.56 Å", "O4 and O5": "1 Bi at 2.12 to 2.16 Å and 3 La (1 at 2.26 to 2.29 and 2 at 2.57 to 2.71 Å)"}, "shortest_distances_of_other_pairs_Å": {"La–Bi": 3.74, "La–La": 3.86}, "lowest_mixture_of_other_formulas": [{"formula": "La3BiO7", "space_group": "Cmcm", "share_of_atoms": 0.688, "formation_energy_eV_per_atom": -2.929, "structure_is_from": "Alexandria"}, {"formula": "La3Bi5O12", "space_group": "I-43m", "share_of_atoms": 0.25, "formation_energy_eV_per_atom": -2.251, "structure_is_by_analogy": true}, {"formula": "La2O3", "space_group": "P-3m1", "share_of_atoms": 0.062, "formation_energy_eV_per_atom": -3.683, "structure_is_from": "the Materials Project"}], "energy_above_that_mixture_meV_per_atom": 109}, "notes_on_the_results": {"notes": ["DFT reaches this structure both by itself and after a learned potential has taken the relaxation's first steps. No distortion of lower symmetry was looked for, except any that an order of spins or orbitals brings, so the crystal may be unstable against one.", "The crystal's relaxation began in space group P1 with 16 atoms in the primitive cell, and ended within 0.03 Å of the higher symmetry of space group C2.", "Through its 6 O, La1 shares edges with 4 La and 2 Bi, and corners with 2 La (La–O–La 106°) and 2 Bi. Through its 6 O, La2 shares edges with 4 La, and corners with 2 La (La–O–La 106°) and 6 Bi. Through their 8 O, La3 and La4 each share edges with 8 La and 4 Bi. Through its 6 O, Bi1 shares edges with 6 La, and corners with 4 La. Through its 4 O, Bi2 shares edges with 4 La, and corners with 4 La.", "No other structure of this formula was found to lie lower.", "No moments survive from a start with parallel spins.", "The band gap is indirect, from a point near k = (0.52, 0, 0.42) to the zone-boundary point k = (0, 1, 0). The least direct gap lies at the zone-boundary point k = (0, 1, 0). Here k is in the reciprocal axes of the conventional cell."]}, "run_times": {"relaxation_and_ground_state": ["The learned potential PET-MAD, first guess at the structure, which DFT may not use (16 atoms): 16 s on 4 vCPUs (AMD EPYC).", "r²SCAN single point, 2 runs (16 atoms, 36 k-points, spin-polarised): 11 to 16 s each on 16 vCPUs (AMD EPYC).", "r²SCAN single point (16 atoms, 24 k-points): 12 s on 4 vCPUs (AMD EPYC).", "r²SCAN relaxation, 4 runs (16 atoms): from 17 s (36 k-points, 9 steps) to 36 s (24 k-points, 11 steps) on 16 vCPUs (AMD EPYC), summing to 96 s.", "r²SCAN single point with band energies, 2 runs (16 atoms, 36 k-points): 15 s (bands at 59 k-points) and 32 s (bands at 165 k-points) on 16 vCPUs (AMD EPYC).", "r²SCAN single point with band energies (16 atoms, 36 k-points, bands at 17 k-points): 23 s on 4 vCPUs (AMD EPYC).", "r²SCAN+SOC single point with band energies (16 atoms, 24 k-points, bands at 13 k-points): 26 s on 16 vCPUs (AMD EPYC).", "Together these used 56 vCPU-minutes."]}}